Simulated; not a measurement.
{"formula": "NaBa3Eu3Si6O20", "space_group": "Ama2", "property": "a calculation that gave no result", "of": {"calculation": "the spins' linear response", "settings": {"transition": "Curie", "functional": "r2SCAN+U"}}, "method": {"name": "the spins' linear response, for the crystal as relaxed in r²SCAN", "program": "dft"}, "notes": ["The remaining notes are on the crystal's structure and ground state.", "r²SCAN puts Eu's filled 4f levels too high, which narrows the gap of a compound of divalent Eu or closes it, and its volume can be 5% too small. It also binds trivalent Eu too weakly, by about 0.6 eV for each Eu atom beyond its usual error, in our test against measurement.", "Beside the open 4f shell of trivalent Ce, Eu or Yb, the gap in r²SCAN usually opens at the 4f levels, and was 4 to 8 times too narrow in our tests on five oxides.", "r²SCAN can choose the wrong magnetic order, or give one to a crystal that really has none."], "caution": "The crystal's structure or ground state is in some doubt; see the notes after the results.", "structure": {"cell": {"a": 14.785, "b": 23.981, "c": 5.559}, "sites": [["Na", "4b", 0.25, 0.1121, -0.0034], ["Ba", "4b", 0.25, 0.4186, 0.073], ["Ba", "8c", 0.1133, 0.2564, 0.0696], ["Eu", "4a", 0, 0, 0.6482], ["Eu", "8c", 0.0321, 0.3894, 0.6422], ["Si", "4b", 0.25, 0.1891, 0.5465], ["Si", "4b", 0.25, 0.3194, 0.6042], ["Si", "8c", 0.057, 0.151, 0.6033], ["Si", "8c", 0.1401, 0.5007, 0.5855], ["O", "4b", 0.25, 0.0147, 0.0831], ["O", "4b", 0.25, 0.19, 0.2617], ["O", "4b", 0.25, 0.251, 0.6766], ["O", "4b", 0.25, 0.3235, 0.3161], ["O", "8c", 0.0018, 0.1728, 0.8363], ["O", "8c", 0.0318, 0.1891, 0.3714], ["O", "8c", 0.0327, 0.0887, 0.5161], ["O", "8c", 0.0863, 0.0557, 0], ["O", "8c", 0.1106, 0.4741, 0.8412], ["O", "8c", 0.1164, 0.4528, 0.3842], ["O", "8c", 0.1625, 0.3445, 0.745], ["O", "8c", 0.1651, 0.157, 0.6752]], "relaxed_in": "r²SCAN", "starting_structure": "a measured one from the Crystallography Open Database"}, "ground_state": {"method": "r²SCAN", "program": "dft", "energy_above_hull_meV_per_atom": 0, "magnetic_order": "ferromagnetic", "kind_of_order_is_decided_in_this_method": false}, "notes_on_the_results": {"notes": ["The calculation in r²SCAN+U (U = 5.4 eV on Eu) gave no ordering temperature. The response couldn't be completed, as happens where a moment dies on the finer mesh or the state is unstable, so there are no values.", "The remaining notes are on the crystal's structure and ground state.", "Its Eu has a moment of about 6 μB, which marks it as trivalent, or nearly so. The real trivalent ion has no moment in its ground state, since its orbital moment, which is left out here, cancels its spin. r²SCAN also puts its one empty majority-spin 4f level at or just above the Fermi level, which closes any real gap or makes it far too narrow.", "The magnetic order is undecided, since the lowest states are too close to rank with confidence."]}, "run_times": {"this_calculation": ["r²SCAN+U single point (66 atoms, 20 k-points, spin-polarised, light settings): 59 s on 16 vCPUs (AMD EPYC).", "r²SCAN+U single point with exchange couplings, stopped by an error (66 atoms, 20 k-points, spin-polarised): 14 min on 32 vCPUs (AMD EPYC).", "Together these used 7.6 vCPU-hours."]}}